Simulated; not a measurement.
{"formula": "CsAg2BiCl6", "space_group": "R3", "property": "effective masses", "method": {"name": "r²SCAN+rVV10 without spin–orbit coupling or phonons, as the bare bands' conductivity masses, averaged over each edge's carriers at 300 K", "program": "The DFT code and BoltzTraP2 26.3.1", "known_error": "Without spin–orbit coupling, masses in compounds of Tl, Pb, Bi, Po or At can be far off, and in our tests on two lead chalcogenides were about four times the measured ones or more."}, "notes": ["A carrier's mass is the harmonic mean over directions.", "The distance to the next band is the least at one k-point, among the states within 0.1 eV of the edge.", "Spin–orbit coupling on its heavy atoms can change the masses markedly.", "Coordinates of k are in the reciprocal axes of the conventional cell.", "The remaining notes are on the crystal's structure and ground state.", "r²SCAN+rVV10 puts Cu's and Ag's filled d levels too high, so such a compound's gap is typically 1 to 2 eV too narrow, and can close.", "With spin–orbit coupling a gap in r²SCAN+rVV10 is usually too narrow, so it needn't be nearer the real one than the gap without."], "caution": "Some of these results are doubtful; see the notes after them.", "values": {"electron_mass_mₑ": 1.2, "electron_masses_by_direction_mₑ": {"in the ab plane": 0.92, "along c": 3.4}, "electron_density_of_states_mass_mₑ": 1.4, "effective_density_of_conduction_states_at_300_K_per_cm3": 4.1e+19, "conduction_bottom_at": "Γ", "distance_to_the_next_conduction_band_eV": 0.43, "hole_mass_mₑ": 1.6, "hole_masses_by_direction_mₑ": {"in the ab plane": 1.9, "along c": 1.2}, "hole_density_of_states_mass_mₑ": 5.9, "effective_density_of_valence_states_at_300_K_per_cm3": 3.6e+20, "valence_top_at": "zone-boundary point k = (0, 0.5, 1)", "distance_to_the_next_valence_band_eV": 0.0}, "structure": {"cell": {"a": 7.134, "c": 19.278}, "sites": [["Cs", "3a", 0, 0, 0], ["Ag", "3a", 0, 0, 0.2116], ["Ag", "3a", 0, 0, 0.7407], ["Bi", "3a", 0, 0, 0.5455], ["Cl", "9b", 0.0082, 0.3263, 0.8097], ["Cl", "9b", 0.1351, 0.7926, 0.3033]], "relaxed_in": "r²SCAN+rVV10", "starting_structure": "a calculated one from the Alexandria database"}, "ground_state": {"method": "r²SCAN+rVV10", "program": "dft", "energy_above_hull_meV_per_atom": 42, "magnetic_order": "none"}, "notes_on_the_results": {"notes": ["With spin–orbit coupling the conduction bottom is at a point near k = (0, 0, 0.88), so the electrons' masses may differ from these."]}, "run_times": {"this_property": ["r²SCAN+rVV10 single point with band energies, 2 runs (10 atoms, 50 k-points): 20 s (bands at 27 k-points) and 25 s (bands at 40 k-points) on 4 vCPUs.", "r²SCAN+rVV10 single point with band energies, 4 runs (10 atoms, 50 k-points): from 8 s (bands at 283 k-points) to 29 s (bands at 320 k-points) on 16 vCPUs, summing to 57 s.", "BoltzTraP2, band interpolation and Boltzmann transport (10 atoms, 4 bands, 576 irreducible k-points): 22 s on 4 vCPUs (AMD EPYC).", "Together these used 20 vCPU-minutes."]}}